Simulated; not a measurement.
{"formula": "RbFeO2", "space_group": "Pbca", "property": "altermagnetism and spin splitting", "method": {"name": "r²SCAN+U (U = 2.5 eV on Fe)", "program": "dft", "known_error": "Its classing of a given order agreed with a second analysis for all 137 antiferromagnets in our tests, so it is as sure as the calculated order and structure."}, "notes": ["The remaining notes are on the crystal's structure and ground state.", "In our tests on oxides, the gap in r²SCAN with a U missed measured ones by 0.5 eV on average, and was about as often too wide as too narrow.", "r²SCAN+U can choose the wrong magnetic order, or give one to a crystal that really has none."], "structure": {"cell": {"a": 5.713, "b": 11.489, "c": 16.424}, "sites": [["Rb", "8c", 0.1942, 0.2384, 0.1857], ["Rb", "8c", 0.247, 0.0131, 0.5628], ["Fe", "8c", 0.2113, 0.2387, 0.4366], ["Fe", "8c", 0.2448, 0.0062, 0.8116], ["O", "8c", 0.0536, 0.52, 0.2212], ["O", "8c", 0.0854, 0.7123, 0.0191], ["O", "8c", 0.1742, 0.5971, 0.3962], ["O", "8c", 0.1953, 0.1577, 0.8493]], "relaxed_in": "r²SCAN+U (U = 2.5 eV on Fe)", "starting_structure": "a measured one from the Crystallography Open Database"}, "values": {"is_altermagnet": false, "largest_spin_moment_within_a_sphere_μB": 3.67, "best_other_order_less_best_altermagnet_meV_per_magnetic_atom": -72}, "measured": ["Measured: ordered moment 3.925 μB (for Fe, neutron powder diffraction)."], "ground_state": {"method": "r²SCAN+U", "program": "dft", "energy_above_hull_meV_per_atom": 0, "magnetic_order": "antiferromagnetic"}, "notes_on_the_results": {"notes": ["In the calculated order, spins are opposed in all of the Fe1–Fe2 pairs at 3.49 Å and in all of the Fe2–Fe2 pairs at 3.50 Å. An element's sites are numbered as they come in the structure. The real crystal's pattern can be another.", "It isn't an altermagnet, since an inversion takes one spin's atoms to the other's, which makes the two spins' bands the same at every k-point. Of the orders that were searched, the best altermagnet lies 72 meV per Fe higher. That compares the best order of each sort on the structure and k-points of the search's rougher runs, and so leaves out what each gains by relaxing."]}}